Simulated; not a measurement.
{"subject": "a clean grain boundary", "material": "W (bcc)", "boundary": "Σ21 (4-21)[11-2] symmetric tilt boundary", "method": "Plane-wave PAW DFT in our DFT code, at 0 K, without vibrations or spin–orbit coupling. The cell is a periodic bicrystal of 74 atoms, with two equivalent boundaries about 13 Å apart. r²SCAN relaxed its atoms (to 0.01 eV/Å, from a shaken start in place of the program's test for saddles) and its third vector, with the other two held at r²SCAN's bulk lattice. The boundary's energy is the bicrystal's excess over the perfect crystal, on the same k-points in the plane. The work of separation is the energy to part one boundary into two faces in the same repeat, so it has no plastic work and no larger reconstruction. The faces are as the cut leaves them, and may keep part of the boundary. r²SCAN relaxed the faces on a coarser mesh, and their energy is on the bicrystal's. The values in PBEsol and RPBE are single points on r²SCAN's structures, scaled evenly to each method's own bulk volume. The bicrystal's mesh has 72 k-points, a Gaussian smearing of 0.15 eV is extrapolated to none, and the smooth cutoff's middle is 450 eV in r²SCAN, 450 eV in PBEsol and 450 eV in RPBE. The search for lower electronic states was on for these energies.", "search": "Potentials only proposed the structures. 1,041 trials, many with annealing, varied the grains' slide and the boundary's number of atoms, in repeats of up to 2 coincidence cells. Most ran on the learned potential NEP89, and the learned potential PET-MAD ranked the best. The first two searches, which were independent, ended on the same energy. r²SCAN relaxed 4 candidates, and this is the lowest that ended soundly, or the simplest within 0.003 J/m² plus 0.7% of it. The cut is the weakest that the potential found among 53 flat and wavy ones.", "lab_check": "This sort missed its lab check, of clean boundaries in metals. The median of three of our higher-energy boundaries stood for a polycrystal. The energies were measured hot, and ours are at 0 K. Works of separation are unchecked.", "our_tests": "These are of samples from all our crystals. Of 62 boundaries searched again, about three times as long and from other seeds, 4 fell by 3 to 5% in energy and no other by over 1%. In 30, grains 1.7 times as thick changed the energy by 1.3% on average (at most 6.5%), and the excess volume by 0.03 Å (10% of its mean). Relaxing 13 again, with no symmetry and the program's own tolerances and test for saddles, left 12 within 0.5%, while one grain of the other transformed. On six, VASP's r²SCAN was within 3% of our DFT code's in the work of separation, and in the energy within 4%, or 0.003 J/m² for a twin of 0.02.", "geometry": {"relation": "The upper grain is the lower one turned by 180° about the boundary's normal.", "disorientation_deg": 44.4, "lower_grain's_directions": {"x": "[11-2]", "y": "[132]"}, "r²SCAN_lattice_constants_A": [3.169, 3.169, 3.169], "in_series": ["symmetric tilt about [11-2], at 44.4° (the tilt angle, which is 0° on (1-10))"]}, "boundary_energy_J_m2": {"r²SCAN": 2.844, "PBEsol": 2.715, "RPBE": 2.529}, "work_of_separation_J_m2": {"r²SCAN": 5.1, "PBEsol": 5.3, "RPBE": 4.42}, "agreement": "The methods agree on the sign of the boundary's energy, and span 11% of r²SCAN's value. The methods agree on the sign of the work of separation, and span 17% of r²SCAN's value.", "r²SCAN_plain_faces": {"about": "r²SCAN relaxed the perfect crystal's slab, 14 Å thick or more and in its smallest repeat, at the flat cut on this plane that the potential found weakest. Where the grains' planes differ, it's the mean of their two slabs. The work to those faces is the work of that cleaving less the boundary's energy.", "work_of_cleaving_the_perfect_crystal_J_m2": 7.94, "work_of_separation_to_those_faces_J_m2": 5.09}, "r²SCAN_form": {"about": "A bond joins atoms within 3.83 Å. An atom is disturbed if its nearest shells, of twelve or more atoms, lie, as a root mean square, over a tenth of the shortest bond from their places in either grain. A hole's radius is the distance from its middle to the nearest nucleus. Counts are for one boundary.", "excess_volume_A3_per_A2": 0.33, "repeat_in_coincidence_cells": 1, "repeat's_area_A2": 46.0, "the_boundary's_plane_is": "no mirror or glide plane", "disturbed_atoms_per_nm2": 32.6, "net_bonds_missing_per_nm2": 13.0, "bonds_cut_in_separation_per_nm2": 52.2, "shortest_distances_A": {"bicrystal": {"W–W": 2.47}, "bulk": {"W–W": 2.74}}, "roomiest_hole's_radius_A": {"bicrystal": 2.25, "bulk": 1.77}}, "r²SCAN_sites": {"about": "The 12 most disturbed of the boundary's unlike sites, and then the bulk's.", "columns": ["element", "height_over_the_boundary_A", "in_each_repeat", "bonds", "shortest_bond_A", "mean_bond_A", "voronoi_volume_A3", "bader_charge_e"], "rows": [["W", -0.38, 1, 11, 2.47, 2.82, 16.2, -0.13], ["W", 0.82, 1, 13, 2.5, 2.96, 16.5, -0.04], ["W", -0.43, 1, 13, 2.65, 2.93, 16.4, -0.07], ["W", -0.92, 1, 14, 2.69, 3.08, 18.7, 0.06], ["W", -0.51, 1, 15, 2.73, 3.09, 18.6, 0.14], ["W", 0.9, 1, 13, 2.67, 2.94, 16.7, -0.04], ["W", 1.06, 1, 14, 2.68, 3.07, 18.6, 0.02], ["W", -1.65, 1, 13, 2.5, 2.96, 16.3, -0.05], ["W", 1.82, 1, 12, 2.47, 2.87, 15.8, -0.19], ["W", -2.09, 1, 13, 2.65, 2.94, 16.9, 0.03], ["W", -1.86, 1, 14, 2.62, 2.97, 16.3, -0.01], ["W", -2.58, 1, 13, 2.57, 2.9, 15.9, -0.1], ["W", "bulk", null, 14, 2.74, 2.93, 15.9, 0.0]]}, "r²SCAN_other_forms": [{"repeat_in_coincidence_cells": 2, "boundary_energy_J_m2": 2.952, "excess_volume_A3_per_A2": 0.33}, {"repeat_in_coincidence_cells": 2, "boundary_energy_J_m2": 2.96, "excess_volume_A3_per_A2": 0.34}], "r²SCAN_structure": {"about": "The relaxed bicrystal, in Cartesian Å. One boundary lies at z = 13.12, and the other at about 0.", "cell": [[3.881, 5.929, 0.0], [-3.881, 5.929, 0.0], [0.0, 0.0, 26.245]], "atoms": ["W -0.48 7.13 0.82", "W 2.14 7.93 0.90", "W 0.79 2.87 1.06", "W -0.59 9.63 1.82", "W -1.82 4.56 2.01", "W 0.81 5.37 2.28", "W 3.39 6.26 2.56", "W -1.83 7.08 3.04", "W 0.82 7.92 3.41", "W -0.50 2.85 3.66", "W 2.06 3.70 4.07", "W 0.79 10.47 4.40", "W -0.50 5.38 4.74", "W 2.09 6.24 5.07", "W -3.10 7.08 5.42", "W -0.51 7.92 5.78", "W -1.80 2.84 6.12", "W 0.78 3.69 6.47", "W -0.51 10.47 6.81", "W -1.81 5.39 7.16", "W 0.78 6.23 7.50", "W -0.52 1.14 7.84", "W -1.81 7.92 8.19", "W 0.77 8.77 8.54", "W -0.53 3.69 8.85", "W 2.09 4.53 9.22", "W -3.11 5.38 9.64", "W -0.52 6.25 9.94", "W 2.06 7.07 10.24", "W 0.80 1.96 10.55", "W -0.53 8.78 11.03", "W -1.81 3.73 11.26", "W 0.83 4.50 11.48", "W 3.31 5.28 12.20", "W -1.91 6.32 12.61", "W 0.70 7.13 12.70", "W -0.53 2.00 12.75", "W 0.48 4.73 13.94", "W -2.14 3.92 14.03", "W -0.79 8.98 14.18", "W 0.59 2.22 14.94", "W 1.82 7.29 15.14", "W -0.81 6.48 15.41", "W -3.39 5.60 15.69", "W 1.83 4.78 16.16", "W -0.82 3.94 16.53", "W 0.50 9.01 16.78", "W -2.06 8.15 17.19", "W -0.79 1.38 17.52", "W 0.50 6.47 17.86", "W -2.09 5.62 18.19", "W 3.10 4.78 18.54", "W 0.51 3.94 18.90", "W 1.80 9.02 19.24", "W -0.78 8.17 19.59", "W 0.51 1.39 19.94", "W 1.81 6.47 20.28", "W -0.78 5.63 20.63", "W 0.52 10.72 20.96", "W 1.81 3.94 21.31", "W -0.77 3.09 21.67", "W 0.53 8.17 21.97", "W -2.09 7.33 22.34", "W 3.11 6.48 22.76", "W 0.52 5.60 23.06", "W -2.06 4.79 23.36", "W -0.80 9.89 23.67", "W 0.53 3.08 24.16", "W 1.81 8.13 24.39", "W -0.83 7.36 24.60", "W -3.31 6.58 25.32", "W 1.91 5.54 25.73", "W -0.70 4.73 25.82", "W 0.53 9.86 25.87"]}, "run_times": ["search for the boundary's low forms, on the learned potential NEP89 (in LAMMPS) and the learned potential PET-MAD, 2 runs: 261 to 319 s each on 16 vCPUs (AMD EPYC).", "r²SCAN relaxation of the bulk, in our DFT code (1 atoms): 18 s on 16 vCPUs (AMD EPYC).", "r²SCAN relaxation of one form of the boundary, with single points of it and of the perfect crystal, in our DFT code, 2 runs (74 atoms): 374 to 616 s each on 16 vCPUs (AMD EPYC, AMD EPYC 9755).", "r²SCAN relaxation of one form of the boundary, with single points of it and of the perfect crystal, in our DFT code, 2 runs (146 atoms): 1,016 to 1,184 s each on 32 vCPUs (AMD EPYC 9755).", "r²SCAN single points of the bicrystal and the perfect crystal, in our DFT code (74 atoms): 1,309 s on 16 vCPUs (AMD EPYC).", "search for the weakest cut, on the learned potential PET-MAD (74 atoms): 58 s on 16 vCPUs (AMD EPYC).", "r²SCAN relaxation and single point of the cleaved cell, in our DFT code, 2 runs (41 to 74 atoms): 860 to 1,278 s each on 16 vCPUs (AMD EPYC, Intel Xeon).", "PBEsol relaxation of the bulk, in our DFT code (1 atoms): 13 s on 16 vCPUs (AMD EPYC).", "PBEsol single points of the bicrystal and the perfect crystal, in our DFT code (74 atoms): 1,952 s on 16 vCPUs (Intel Xeon).", "PBEsol single point of the cleaved cell, in our DFT code (74 atoms): 714 s on 16 vCPUs (Intel Xeon).", "RPBE relaxation of the bulk, in our DFT code (1 atoms): 14 s on 16 vCPUs (AMD EPYC).", "RPBE single points of the bicrystal and the perfect crystal, in our DFT code (74 atoms): 3,050 s on 16 vCPUs (Intel Xeon).", "RPBE single point of the cleaved cell, in our DFT code (74 atoms): 1,244 s on 16 vCPUs (Intel Xeon).", "r²SCAN single points of the bicrystal and the perfect crystal, in our DFT code, 2 runs (146 atoms): 2,060 to 2,273 s each on 32 vCPUs (AMD EPYC 9755, Intel Xeon).", "search for the perfect crystal's weakest flat cut, on the learned potential PET-MAD (41 atoms): 22 s on 8 vCPUs (AMD EPYC)."]}